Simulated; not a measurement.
{"series": "H in the O vacancy + H on a nearby anion → the vacancy + H₂, in a cell of charge +2, at the vacancy that O204 leaves in a stack of amorphous HfO₂ on amorphous InGa₃Zn₂O₈, and in stacks made from the same glass, by the channel's share of In among In and Ga", "what_changes": "the channel's share of In among In and Ga, and with it the glass's own bonds and built-in field, as it rearranged when its cations were replaced. So a change between members is partly an accident of this small cell, and needn't have the sign of the mean over a film", "about": "These values are gathered from the members' own records, and the series may have further members that aren't given here. A pair of members is compared in the methods that have both. The methods disagree on it if two put it in opposite orders, each by more than any stated margin, and it's otherwise too close to tell if one is within that margin. Signs are counted likewise. A percentage is null where the mean size is within the margin. Agreement between methods doesn't show that they're right.", "quantities": [{"quantity": "the barrier from the start, in eV", "methods_and_checks": ["Plane-wave PAW DFT, with waves that fade out about a cutoff of 510 eV and end at 561, the one k-point (¼, ¼, ¼) and 0.01 eV of Gaussian smearing. A learned potential proposed each route, and r²SCAN and HSE06 each relaxed its ends and its elastic band, unless a member's note says otherwise. The other hybrids are single points on HSE06's path, and the other functionals on r²SCAN's. Each member has its own lowest route, so the partner atoms can differ, as well as what the series changes. A route has a start and an end. Each is this route's own local minimum, with the reactants or the products side by side, and their lowest form can lie well under it. Against 10 measured activation energies of H₂'s reaction with dangling bonds and of the H's loss, with zero-point terms, HSE06 was 0.35 eV off on average (16% of their size). That missed our marks, but beat predicting no change between like cases. The others' mean misses were: HISS 0.36 eV (17%), r²SCAN 0.39 eV (18%). At the Si and Ge of a channel, its barriers counted from H₂ in the gas were on average 0.33 eV too low (21%), and its energies to free an H atom 0.48 eV too high (18%). Some of the measured barriers count from H₂ dissolved in the oxide, which could move that first error by 0.1 eV (6%) either way. Those are all in Si, SiGe, SiC or SiO₂, and no other material's, passivant's or step's energy was checked."], "members": [{"member": "25%: a vacancy of O, with amorphous InGa₃Zn₂O₈", "note": "The two paths differ in whether O106–Hf162 changes, so some of the functionals' spread may come from that.", "HSE06": 1.7, "HISS": 2.01, "r²SCAN": 1.48}, {"member": "50%: a vacancy of O, with amorphous InGaZnO₄", "note": "In r²SCAN another route's start, with the reactants placed otherwise, lies 0.43 eV under this one's, so the barrier from there is that much higher.", "HSE06": 0.46, "HISS": 0.51, "r²SCAN": 0.36}, {"member": "75%: a vacancy of O, with amorphous In₃GaZn₂O₈", "note": "In HSE06 and r²SCAN the program warned that an end may lie above its minimum, which would make the barrier from it too low. In HSE06 and r²SCAN an atom over 5 Å away moves by over 0.4 Å between the ends, so the energies may include a change in the stack itself. In r²SCAN another route's start, with the reactants placed otherwise, lies 0.17 eV under this one's, so the barrier from there is that much higher.", "HSE06": 0.72, "HISS": 0.78, "r²SCAN": 0.55}], "agreement": {"margin": 0.05, "all methods": {"on_each_member's_sign": {"agree": 3, "disagree": 0}, "on_each_pair's_order": {"agree": 3, "disagree": 0}}, "HISS against HSE06": {"on_each_member's_sign": {"agree": 3, "disagree": 0}, "on_each_pair's_order": {"agree": 3, "disagree": 0}, "mean_difference": 0.14, "mean_absolute_difference_as_percent_of_the_mean_size": 14.6, "mean_absolute_difference_in_changes_between_members_as_percent_of_their_mean_size": 21.0}, "r²SCAN against HSE06": {"on_each_member's_sign": {"agree": 3, "disagree": 0}, "on_each_pair's_order": {"agree": 3, "disagree": 0}, "mean_difference": -0.163, "mean_absolute_difference_as_percent_of_the_mean_size": 17.0, "mean_absolute_difference_in_changes_between_members_as_percent_of_their_mean_size": 9.7}}}, {"quantity": "the reverse barrier, in eV", "methods_and_checks": ["Plane-wave PAW DFT, with waves that fade out about a cutoff of 510 eV and end at 561, the one k-point (¼, ¼, ¼) and 0.01 eV of Gaussian smearing. A learned potential proposed each route, and r²SCAN and HSE06 each relaxed its ends and its elastic band, unless a member's note says otherwise. The other hybrids are single points on HSE06's path, and the other functionals on r²SCAN's. Each member has its own lowest route, so the partner atoms can differ, as well as what the series changes. A route has a start and an end. Each is this route's own local minimum, with the reactants or the products side by side, and their lowest form can lie well under it. Against 10 measured activation energies of H₂'s reaction with dangling bonds and of the H's loss, with zero-point terms, HSE06 was 0.35 eV off on average (16% of their size). That missed our marks, but beat predicting no change between like cases. The others' mean misses were: HISS 0.36 eV (17%), r²SCAN 0.39 eV (18%). At the Si and Ge of a channel, its barriers counted from H₂ in the gas were on average 0.33 eV too low (21%), and its energies to free an H atom 0.48 eV too high (18%). Some of the measured barriers count from H₂ dissolved in the oxide, which could move that first error by 0.1 eV (6%) either way. Those are all in Si, SiGe, SiC or SiO₂, and no other material's, passivant's or step's energy was checked."], "members": [{"member": "25%: a vacancy of O, with amorphous InGa₃Zn₂O₈", "note": "The two paths differ in whether O106–Hf162 changes, so some of the functionals' spread may come from that.", "HSE06": 0.35, "HISS": 0.37, "r²SCAN": 0.38}, {"member": "50%: a vacancy of O, with amorphous InGaZnO₄", "note": "In r²SCAN another route's start, with the reactants placed otherwise, lies 0.43 eV under this one's, so the barrier from there is that much higher.", "HSE06": 0.31, "HISS": 0.38, "r²SCAN": 0.32}, {"member": "75%: a vacancy of O, with amorphous In₃GaZn₂O₈", "note": "In HSE06 and r²SCAN the program warned that an end may lie above its minimum, which would make the barrier from it too low. In HSE06 and r²SCAN an atom over 5 Å away moves by over 0.4 Å between the ends, so the energies may include a change in the stack itself. In r²SCAN another route's start, with the reactants placed otherwise, lies 0.17 eV under this one's, so the barrier from there is that much higher.", "HSE06": 0.34, "HISS": 0.28, "r²SCAN": 0.43}], "agreement": {"margin": 0.05, "all methods": {"on_each_member's_sign": {"agree": 3, "disagree": 0}, "on_each_pair's_order": {"agree": 0, "disagree": 1, "too_close_to_tell": 2}}, "HISS against HSE06": {"on_each_member's_sign": {"agree": 3, "disagree": 0}, "on_each_pair's_order": {"agree": 0, "disagree": 0, "too_close_to_tell": 3}, "mean_difference": 0.01, "mean_absolute_difference_as_percent_of_the_mean_size": 15.0, "mean_absolute_difference_in_changes_between_members_as_percent_of_their_mean_size": null}, "r²SCAN against HSE06": {"on_each_member's_sign": {"agree": 3, "disagree": 0}, "on_each_pair's_order": {"agree": 0, "disagree": 0, "too_close_to_tell": 3}, "mean_difference": 0.0433, "mean_absolute_difference_as_percent_of_the_mean_size": 13.0, "mean_absolute_difference_in_changes_between_members_as_percent_of_their_mean_size": null}}}, {"quantity": "the reaction energy, in eV", "methods_and_checks": ["Plane-wave PAW DFT, with waves that fade out about a cutoff of 510 eV and end at 561, the one k-point (¼, ¼, ¼) and 0.01 eV of Gaussian smearing. A learned potential proposed each route, and r²SCAN and HSE06 each relaxed its ends and its elastic band, unless a member's note says otherwise. The other hybrids are single points on HSE06's path, and the other functionals on r²SCAN's. Each member has its own lowest route, so the partner atoms can differ, as well as what the series changes. A route has a start and an end. Each is this route's own local minimum, with the reactants or the products side by side, and their lowest form can lie well under it. Against 10 measured activation energies of H₂'s reaction with dangling bonds and of the H's loss, with zero-point terms, HSE06 was 0.35 eV off on average (16% of their size). That missed our marks, but beat predicting no change between like cases. The others' mean misses were: HISS 0.36 eV (17%), r²SCAN 0.39 eV (18%). At the Si and Ge of a channel, its barriers counted from H₂ in the gas were on average 0.33 eV too low (21%), and its energies to free an H atom 0.48 eV too high (18%). Some of the measured barriers count from H₂ dissolved in the oxide, which could move that first error by 0.1 eV (6%) either way. Those are all in Si, SiGe, SiC or SiO₂, and no other material's, passivant's or step's energy was checked."], "members": [{"member": "25%: a vacancy of O, with amorphous InGa₃Zn₂O₈", "note": "The two paths differ in whether O106–Hf162 changes, so some of the functionals' spread may come from that.", "HSE06": 1.35, "HISS": 1.64, "r²SCAN": 1.1}, {"member": "50%: a vacancy of O, with amorphous InGaZnO₄", "note": "In r²SCAN another route's start, with the reactants placed otherwise, lies 0.43 eV under this one's, so the barrier from there is that much higher.", "HSE06": 0.14, "HISS": 0.13, "r²SCAN": 0.04}, {"member": "75%: a vacancy of O, with amorphous In₃GaZn₂O₈", "note": "In HSE06 and r²SCAN the program warned that an end may lie above its minimum, which would make the barrier from it too low. In HSE06 and r²SCAN an atom over 5 Å away moves by over 0.4 Å between the ends, so the energies may include a change in the stack itself. In r²SCAN another route's start, with the reactants placed otherwise, lies 0.17 eV under this one's, so the barrier from there is that much higher.", "HSE06": 0.38, "HISS": 0.51, "r²SCAN": 0.12}], "agreement": {"margin": 0.05, "all methods": {"on_each_member's_sign": {"agree": 2, "disagree": 0, "too_close_to_tell": 1}, "on_each_pair's_order": {"agree": 3, "disagree": 0}}, "HISS against HSE06": {"on_each_member's_sign": {"agree": 3, "disagree": 0}, "on_each_pair's_order": {"agree": 3, "disagree": 0}, "mean_difference": 0.137, "mean_absolute_difference_as_percent_of_the_mean_size": 23.0, "mean_absolute_difference_in_changes_between_members_as_percent_of_their_mean_size": 24.8}, "r²SCAN against HSE06": {"on_each_member's_sign": {"agree": 2, "disagree": 0, "too_close_to_tell": 1}, "on_each_pair's_order": {"agree": 3, "disagree": 0}, "mean_difference": -0.203, "mean_absolute_difference_as_percent_of_the_mean_size": 32.6, "mean_absolute_difference_in_changes_between_members_as_percent_of_their_mean_size": 13.2}}}]}